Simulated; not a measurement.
{"formula": "Nb2Se3S", "space_group": "P3m1", "property": "relaxed structure and formation energy", "method": {"name": "r²SCAN+rVV10", "program": "dft", "known_error": "On layered crystals in our tests, it missed measured formation enthalpies by 0.08 eV per atom and volumes by 1.9% on average. Its competing phases and elements may have used any of our builds. Put on one zero, their energies agreed within 0.13 meV per atom in nine of ten, but about one magnetic run in fifty ended in another state."}, "notes": ["A learned potential took the relaxation's first steps, and DFT finished it. No distortion of lower symmetry was looked for, except any that an order of spins or orbitals brings, so the crystal may be unstable against one.", "The hull is built from a list of measured and predicted phases of these elements, in the same method. Most of those were relaxed by a learned potential and then loosely by DFT, which in a few left the potential's cell as it was.", "In our tests the cohesive energies of 22 transition metals missed by 0.4 eV per atom on average, and a compound carries its elements' errors in proportion.", "The states at the Fermi level are averaged over about 0.1 eV.", "A label such as Nb1 counts that element's sites, in the structure's order.", "The formation energy is relative to bcc Nb, trigonal Se and orthorhombic S₈.", "Our list of phases has no other structure of this formula, so none was compared.", "r²SCAN+rVV10 can give a metal moments that are too large, or that the real one lacks, and can choose the wrong order."], "caution": "Some of these results are doubtful; see the notes after them.", "structure": {"cell": {"a": 3.442, "c": 12.649}, "sites": [["Nb", "1a", 0, 0, 0], ["Nb", "1a", 0, 0, 0.4854], ["Se", "1b", "1/3", "2/3", 0.1325], ["Se", "1b", "1/3", "2/3", 0.8673], ["Se", "1c", "2/3", "1/3", 0.6202], ["S", "1c", "2/3", "1/3", 0.3674]], "relaxed_in": "r²SCAN+rVV10", "before_relaxation": {"source": "a calculated one from the Open Quantum Materials Database", "space_group": "P3m1", "cell": {"a": 3.445, "c": 12.888}, "sites": [["Nb", "1a", 0, 0, 0], ["Nb", "1a", 0, 0, 0.4925], ["Se", "1b", "1/3", "2/3", 0.1322], ["Se", "1b", "1/3", "2/3", 0.8686], ["Se", "1c", "2/3", "1/3", 0.6264], ["S", "1c", "2/3", "1/3", 0.3759]]}}, "values": {"formation_energy_eV_per_atom": -1.06, "energy_above_hull_meV_per_atom": 8, "cohesive_energy_eV_per_atom": 5.18, "band_gap_eV": 0.0, "states_at_fermi_level_per_eV_per_atom": 0.4, "unenhanced_sommerfeld_coefficient_mJ_per_K2_per_mol_of_atoms": 0.93, "density_g_per_cm3": 5.82, "volume_Å3_per_atom": 21.63, "magnetic_order": "ferromagnetic", "kind_of_order_is_decided_in_this_method": false, "net_moment_μB_per_formula_unit": 1.67, "dimensions_of_bonding": 2, "is_polar": true, "nearest_neighbours_Å": {"Nb–S": 2.49, "Nb–Se": 2.6}, "neighbours": {"Nb1": "6 Se at 2.60 Å and 6 Nb at 3.44 Å [NbSe₆ trigonal prism]", "Nb2": "3 S at 2.49 Å, 3 Se at 2.62 Å and 6 Nb at 3.44 Å [NbS₃Se₃ trigonal prism]", "Se1": "3 Nb at 2.60 Å", "Se2": "3 Nb at 2.60 Å", "Se3": "3 Nb at 2.62 Å", "S": "3 Nb at 2.49 Å"}, "lowest_mixture_of_other_formulas": [{"formula": "NbSe2", "space_group": "P6_3/mmc", "share_of_atoms": 0.6, "formation_energy_eV_per_atom": -1.009, "structure_is_from": "the Materials Project"}, {"formula": "Nb3S5", "space_group": "P1", "share_of_atoms": 0.267, "formation_energy_eV_per_atom": -1.335, "structure_is_from": "the Materials Project"}, {"formula": "NbSe3", "space_group": "P2_1/m", "share_of_atoms": 0.133, "formation_energy_eV_per_atom": -0.801, "structure_is_from": "the Materials Project"}], "energy_above_that_mixture_meV_per_atom": 8}, "notes_on_the_results": {"notes": ["Through its 6 Se, Nb1 shares edges with 6 Nb. Through its 3 Se and 3 S, Nb2 shares edges with 6 Nb.", "The strongest bonds, judged by their lengths, form layers, and the shortest contact between those is Se–S at 3.57 Å.", "The relaxed crystal is itself among the listed phases, one from OQMD.", "The magnetic order is undecided, since the lowest states are too close to rank with confidence."]}, "run_times": {"relaxation_and_ground_state": ["The learned potential PET-MAD, first guess at the structure, which DFT may not use (6 atoms): 19 s on 4 vCPUs (AMD EPYC).", "r²SCAN+rVV10 single point, 5 runs (6 atoms): from 9 s (450 k-points, light settings) to 34 s (576 k-points, spin-polarised, light settings) on 4 vCPUs, summing to 1.7 min.", "r²SCAN+rVV10 single point, 9 runs (spin-polarised, light settings): from 7 s (12 atoms, 225 k-points) to 67 s (24 atoms, 144 k-points) on 16 vCPUs (AMD EPYC), summing to 4.0 min.", "r²SCAN+rVV10 relaxation, 6 runs (spin-polarised): from 18 s (6 atoms, 324 k-points, 7 steps) to 2.6 min (24 atoms, 256 k-points, 2 steps) on 16 vCPUs (AMD EPYC), summing to 5.3 min.", "r²SCAN+rVV10 single point with band energies, 3 runs (6 atoms, 1,024 k-points, spin-polarised): from 13 s (bands at 31 k-points) to 18 s (bands at 182 k-points) on 16 vCPUs (AMD EPYC), summing to 46 s.", "Together these used 2.8 vCPU-hours."]}}